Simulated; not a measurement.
{"material": "amorphous BaCaO₂ on GaN", "family": "amorphous insulators on GaN and silicon carbide", "design": {"channel": "GaN", "host": "Ca", "guest": "Ba", "share": 0.5, "nitrogen": 0}, "what": "one periodic stack of amorphous BaCaO₂ and GaN(0001), with two interfaces", "formula": "Ba26Ca26Ga120H18N120O61", "method": "Quenched from the melt with the learned potential PET-MAD, and partly relaxed in r²SCAN with the channel's inner planes held. The barriers use this stack's line-up, HSE06 edges for the channel, and dielectric-dependent PBE0 edges for the vibrating glass. The channel is two mirrored halves, whose backs are capped with hydrogen and face each other across a gap.", "check_against_measurements": {"summary": "Barriers for holes were compared with 18 photoemission values from three groups, mostly of simple oxides on GaN. A change of insulator within one group's values was 0.63 eV off, against 1.03 eV for predicting no change, but among the metal oxides alone it was hardly better than predicting no change. Barriers for electrons failed the same check (1.6 eV off, no better than no change), and oxynitrides, the interface's own dipole and the other properties are unchecked.", "properties": {"barrier for holes": {"bar": "missed, with an error in a change of 0.63 eV, where 0.5 was allowed and predicting no change gives 1.03", "least_change_taken_as_resolved": "0.65 eV"}}, "failed": {"barrier for electrons": "an error in a change of 1.63 eV, against a bar of 0.50 and 1.60 for predicting no change"}}, "known_limit": "Against 12 measured cases on GaN and SiC, ten of this method's conduction edges were within about 0.8 eV, as often high as low. MgO's was about 3 eV too low, and that of an oxide of Al and Ti 1.5 eV too high. So a change in the barrier for electrons between insulators was no better than predicting none.", "caveats": ["By our own rule, a cell is partly crystallised if its cations' strongest Bragg peak is over half a perfect crystal's. Glassy ones have 0.15 to 0.4 of it, and some lie between.", "The hybrid's gaps of these glasses can miss those of real films by about 2 eV either way. Silica's is 9.9 eV against a measured 8.9 (Afanas'ev and Stesmans, 2000), and MgO's barriers on GaN are 2.3 eV for holes and 0.1 for electrons, against a measured 1.2 and 2.8 (Supardan and colleagues, 2019)."], "quench_ps": 13.8, "partly_crystallised": false, "strongest_bragg_peak_of_the_cations": 0.212, "barriers_ev": {"electrons": 1.148, "holes": -0.245}, "r2scan_gap_at_one_k_point_ev": 1.17, "largest_force_left_ev_angstrom": 0.06, "structure_from_learned_potential": {"lattice_angstrom": [[9.567, 5.524, 0.0], [-9.567, 5.524, 0.0], [0.0, 0.0, 53.482]], "sites_fractional": [["Ga", 0.0058, 0.5017, 0.517], ["Ga", 0.1587, 0.8296, 0.5268], ["Ga", 0.9767, 0.9832, 0.5224], ["Ga", 0.1814, 0.3293, 0.528], ["Ga", 0.3322, 0.6632, 0.5276], ["Ga", 0.3344, 0.1544, 0.527], ["Ga", 0.5043, 0.5086, 0.5253], ["Ga", 0.6836, 0.8342, 0.5222], ["Ga", 0.5113, 0.9978, 0.5272], ["Ga", 0.6643, 0.3365, 0.5267], ["Ga", 0.8363, 0.6714, 0.515], ["Ga", 0.8377, 0.1688, 0.5266], ["N", 0.17, 0.6709, 0.5125], ["N", 0.3365, 0.9896, 0.5142], ["N", 0.1604, 0.1526, 0.515], ["N", 0.3341, 0.4993, 0.5133], ["N", 0.506, 0.8271, 0.5144], ["N", 0.4964, 0.3328, 0.5142], ["N", 0.6671, 0.6636, 0.5096], ["N", 0.8313, 0.0107, 0.5097], ["N", 0.6715, 0.1734, 0.5142], ["N", 0.8352, 0.5002, 0.5126], ["N", 0.0036, 0.8353, 0.5099], ["N", 0.0094, 0.3347, 0.5145], ["Ga", 0.1705, 0.6705, 0.4756], ["Ga", 0.3346, 0.999, 0.4773], ["Ga", 0.167, 0.1655, 0.4772], ["Ga", 0.3329, 0.5001, 0.4768], ["Ga", 0.5, 0.8327, 0.4771], ["Ga", 0.4988, 0.333, 0.4771], ["Ga", 0.6633, 0.6659, 0.4738], ["Ga", 0.8329, 0.0016, 0.4745], ["Ga", 0.6669, 0.1666, 0.4772], ["Ga", 0.8313, 0.4971, 0.4744], ["Ga", 0.0039, 0.8365, 0.474], ["Ga", 0.0013, 0.3297, 0.4762], ["N", 0.0, 0.5, 0.4641], ["N", 0.1667, 0.8333, 0.4641], ["N", 0.0, 0.0, 0.4641], ["N", 0.1667, 0.3333, 0.4641], ["N", 0.3333, 0.6667, 0.4641], ["N", 0.3333, 0.1667, 0.4641], ["N", 0.5, 0.5, 0.4641], ["N", 0.6667, 0.8333, 0.4641], ["N", 0.5, 0.0, 0.4641], ["N", 0.6667, 0.3333, 0.4641], ["N", 0.8333, 0.6667, 0.4641], ["N", 0.8333, 0.1667, 0.4641], ["Ga", 0.0, 0.5, 0.4275], ["Ga", 0.1667, 0.8333, 0.4275], ["Ga", 0.0, 0.0, 0.4275], ["Ga", 0.1667, 0.3333, 0.4275], ["Ga", 0.3333, 0.6667, 0.4275], ["Ga", 0.3333, 0.1667, 0.4275], ["Ga", 0.5, 0.5, 0.4275], ["Ga", 0.6667, 0.8333, 0.4275], ["Ga", 0.5, 0.0, 0.4275], ["Ga", 0.6667, 0.3333, 0.4275], ["Ga", 0.8333, 0.6667, 0.4275], ["Ga", 0.8333, 0.1667, 0.4275], ["N", 0.1667, 0.6667, 0.4155], ["N", 0.3333, 1.0, 0.4155], ["N", 0.1667, 0.1667, 0.4155], ["N", 0.3333, 0.5, 0.4155], ["N", 0.5, 0.8333, 0.4155], ["N", 0.5, 0.3333, 0.4155], ["N", 0.6667, 0.6667, 0.4155], ["N", 0.8333, 1.0, 0.4155], ["N", 0.6667, 0.1667, 0.4155], ["N", 0.8333, 0.5, 0.4155], ["N", 0.0, 0.8333, 0.4155], ["N", 1.0, 0.3333, 0.4155], ["Ga", 0.1667, 0.6667, 0.3789], ["Ga", 0.3333, 1.0, 0.3789], ["Ga", 0.1667, 0.1667, 0.3789], ["Ga", 0.3333, 0.5, 0.3789], ["Ga", 0.5, 0.8333, 0.3789], ["Ga", 0.5, 0.3333, 0.3789], ["Ga", 0.6667, 0.6667, 0.3789], ["Ga", 0.8333, 1.0, 0.3789], ["Ga", 0.6667, 0.1667, 0.3789], ["Ga", 0.8333, 0.5, 0.3789], ["Ga", 0.0, 0.8333, 0.3789], ["Ga", 1.0, 0.3333, 0.3789], ["N", 0.0, 0.5, 0.367], ["N", 0.1667, 0.8333, 0.367], ["N", 0.0, 0.0, 0.367], ["N", 0.1667, 0.3333, 0.367], ["N", 0.3333, 0.6667, 0.367], ["N", 0.3333, 0.1667, 0.367], ["N", 0.5, 0.5, 0.367], ["N", 0.6667, 0.8333, 0.367], ["N", 0.5, 0.0, 0.367], ["N", 0.6667, 0.3333, 0.367], ["N", 0.8333, 0.6667, 0.367], ["N", 0.8333, 0.1667, 0.367], ["Ga", 0.0, 0.5, 0.3304], ["Ga", 0.1667, 0.8333, 0.3304], ["Ga", 0.0, 0.0, 0.3304], ["Ga", 0.1667, 0.3333, 0.3304], ["Ga", 0.3333, 0.6667, 0.3304], ["Ga", 0.3333, 0.1667, 0.3304], ["Ga", 0.5, 0.5, 0.3304], ["Ga", 0.6667, 0.8333, 0.3304], ["Ga", 0.5, 0.0, 0.3304], ["Ga", 0.6667, 0.3333, 0.3304], ["Ga", 0.8333, 0.6667, 0.3304], ["Ga", 0.8333, 0.1667, 0.3304], ["N", 0.1667, 0.6667, 0.3184], ["N", 0.3333, 1.0, 0.3184], ["N", 0.1667, 0.1667, 0.3184], ["N", 0.3333, 0.5, 0.3184], ["N", 0.5, 0.8333, 0.3184], ["N", 0.5, 0.3333, 0.3184], ["N", 0.6667, 0.6667, 0.3184], ["N", 0.8333, 1.0, 0.3184], ["N", 0.6667, 0.1667, 0.3184], ["N", 0.8333, 0.5, 0.3184], ["N", 0.0, 0.8333, 0.3184], ["N", 1.0, 0.3333, 0.3184], ["H", 0.3333, 1.0, 0.2993], ["H", 0.1667, 0.1667, 0.2993], ["H", 0.3333, 0.5, 0.2993], ["H", 0.5, 0.8333, 0.2993], ["H", 0.6667, 0.6667, 0.2993], ["H", 0.6667, 0.1667, 0.2993], ["H", 0.8333, 0.5, 0.2993], ["H", 0.0, 0.8333, 0.2993], ["H", 1.0, 0.3333, 0.2993], ["Ga", 0.0063, 0.5019, 0.9987], ["Ga", 0.164, 0.8337, 0.0068], ["Ga", 0.0026, 0.9979, 0.9974], ["Ga", 0.1656, 0.3291, 0.9993], ["Ga", 0.3361, 0.6688, 0.008], ["Ga", 0.3331, 0.171, 0.0097], ["Ga", 0.5005, 0.5027, 0.9962], ["Ga", 0.6675, 0.8362, 0.9959], ["Ga", 0.493, 0.9988, 0.998], ["Ga", 0.6684, 0.3281, 0.9973], ["Ga", 0.8309, 0.6599, 0.9968], ["Ga", 0.8361, 0.1651, 0.999], ["N", 0.169, 0.6699, 0.0136], ["N", 0.3309, 0.0005, 0.0137], ["N", 0.1624, 0.1632, 0.0134], ["N", 0.3338, 0.4996, 0.0118], ["N", 0.5022, 0.8375, 0.0117], ["N", 0.504, 0.3372, 0.0114], ["N", 0.6663, 0.668, 0.0099], ["N", 0.8359, 0.9974, 0.0108], ["N", 0.6639, 0.1611, 0.011], ["N", 0.8347, 0.4962, 0.0108], ["N", 0.9953, 0.8288, 0.0116], ["N", 0.0021, 0.3334, 0.0119], ["Ga", 0.1647, 0.6648, 0.0504], ["Ga", 0.3349, 0.9991, 0.0505], ["Ga", 0.1623, 0.1656, 0.0497], ["Ga", 0.3338, 0.497, 0.0489], ["Ga", 0.5043, 0.8369, 0.0488], ["Ga", 0.5054, 0.3384, 0.0488], ["Ga", 0.667, 0.6678, 0.0468], ["Ga", 0.8333, 0.9996, 0.0473], ["Ga", 0.6674, 0.167, 0.0475], ["Ga", 0.8335, 0.4999, 0.0473], ["Ga", 0.996, 0.8327, 0.0486], ["Ga", 0.9995, 0.3329, 0.048], ["N", 0.0, 0.5, 0.0605], ["N", 0.1667, 0.8333, 0.0605], ["N", 0.0, 0.0, 0.0605], ["N", 0.1667, 0.3333, 0.0605], ["N", 0.3333, 0.6667, 0.0605], ["N", 0.3333, 0.1667, 0.0605], ["N", 0.5, 0.5, 0.0605], ["N", 0.6667, 0.8333, 0.0605], ["N", 0.5, 0.0, 0.0605], ["N", 0.6667, 0.3333, 0.0605], ["N", 0.8333, 0.6667, 0.0605], ["N", 0.8333, 0.1667, 0.0605], ["Ga", 0.0, 0.5, 0.0971], ["Ga", 0.1667, 0.8333, 0.0971], ["Ga", 0.0, 0.0, 0.0971], ["Ga", 0.1667, 0.3333, 0.0971], ["Ga", 0.3333, 0.6667, 0.0971], ["Ga", 0.3333, 0.1667, 0.0971], ["Ga", 0.5, 0.5, 0.0971], ["Ga", 0.6667, 0.8333, 0.0971], ["Ga", 0.5, 0.0, 0.0971], ["Ga", 0.6667, 0.3333, 0.0971], ["Ga", 0.8333, 0.6667, 0.0971], ["Ga", 0.8333, 0.1667, 0.0971], ["N", 0.1667, 0.6667, 0.1091], ["N", 0.3333, 1.0, 0.1091], ["N", 0.1667, 0.1667, 0.1091], ["N", 0.3333, 0.5, 0.1091], ["N", 0.5, 0.8333, 0.1091], ["N", 0.5, 0.3333, 0.1091], ["N", 0.6667, 0.6667, 0.1091], ["N", 0.8333, 1.0, 0.1091], ["N", 0.6667, 0.1667, 0.1091], ["N", 0.8333, 0.5, 0.1091], ["N", 0.0, 0.8333, 0.1091], ["N", 1.0, 0.3333, 0.1091], ["Ga", 0.1667, 0.6667, 0.1457], ["Ga", 0.3333, 1.0, 0.1457], ["Ga", 0.1667, 0.1667, 0.1457], ["Ga", 0.3333, 0.5, 0.1457], ["Ga", 0.5, 0.8333, 0.1457], ["Ga", 0.5, 0.3333, 0.1457], ["Ga", 0.6667, 0.6667, 0.1457], ["Ga", 0.8333, 1.0, 0.1457], ["Ga", 0.6667, 0.1667, 0.1457], ["Ga", 0.8333, 0.5, 0.1457], ["Ga", 0.0, 0.8333, 0.1457], ["Ga", 1.0, 0.3333, 0.1457], ["N", 0.0, 0.5, 0.1577], ["N", 0.1667, 0.8333, 0.1577], ["N", 0.0, 0.0, 0.1577], ["N", 0.1667, 0.3333, 0.1577], ["N", 0.3333, 0.6667, 0.1577], ["N", 0.3333, 0.1667, 0.1577], ["N", 0.5, 0.5, 0.1577], ["N", 0.6667, 0.8333, 0.1577], ["N", 0.5, 0.0, 0.1577], ["N", 0.6667, 0.3333, 0.1577], ["N", 0.8333, 0.6667, 0.1577], ["N", 0.8333, 0.1667, 0.1577], ["Ga", 0.0, 0.5, 0.1942], ["Ga", 0.1667, 0.8333, 0.1942], ["Ga", 0.0, 0.0, 0.1942], ["Ga", 0.1667, 0.3333, 0.1942], ["Ga", 0.3333, 0.6667, 0.1942], ["Ga", 0.3333, 0.1667, 0.1942], ["Ga", 0.5, 0.5, 0.1942], ["Ga", 0.6667, 0.8333, 0.1942], ["Ga", 0.5, 0.0, 0.1942], ["Ga", 0.6667, 0.3333, 0.1942], ["Ga", 0.8333, 0.6667, 0.1942], ["Ga", 0.8333, 0.1667, 0.1942], ["N", 0.1667, 0.6667, 0.2062], ["N", 0.3333, 1.0, 0.2062], ["N", 0.1667, 0.1667, 0.2062], ["N", 0.3333, 0.5, 0.2062], ["N", 0.5, 0.8333, 0.2062], ["N", 0.5, 0.3333, 0.2062], ["N", 0.6667, 0.6667, 0.2062], ["N", 0.8333, 1.0, 0.2062], ["N", 0.6667, 0.1667, 0.2062], ["N", 0.8333, 0.5, 0.2062], ["N", 0.0, 0.8333, 0.2062], ["N", 1.0, 0.3333, 0.2062], ["H", 0.3333, 1.0, 0.2253], ["H", 0.1667, 0.1667, 0.2253], ["H", 0.3333, 0.5, 0.2253], ["H", 0.5, 0.8333, 0.2253], ["H", 0.6667, 0.6667, 0.2253], ["H", 0.6667, 0.1667, 0.2253], ["H", 0.8333, 0.5, 0.2253], ["H", 0.0, 0.8333, 0.2253], ["H", 1.0, 0.3333, 0.2253], ["O", 0.4872, 0.4946, 0.9625], ["O", 0.3621, 0.1653, 0.908], ["Ca", 0.4233, 0.1846, 0.757], ["Ba", 0.8136, 0.6458, 0.577], ["O", 0.1446, 0.7267, 0.6704], ["O", 0.5677, 0.14, 0.7313], ["Ca", 0.6081, 0.0598, 0.6952], ["Ca", 0.4639, 0.3533, 0.5761], ["Ba", 0.315, 0.5635, 0.8392], ["Ba", 0.4088, 0.7861, 0.6498], ["Ba", 0.5819, 0.2628, 0.8839], ["O", 0.8696, 0.368, 0.801], ["Ca", 0.0004, 0.8372, 0.629], ["O", 0.529, 0.6541, 0.6612], ["O", 0.2278, 0.0676, 0.7828], ["O", 0.0354, 0.0003, 0.964], ["O", 0.8331, 0.6529, 0.9631], ["O", 0.8734, 0.7489, 0.7901], ["O", 0.0627, 0.5299, 0.9666], ["Ca", 0.8769, 0.363, 0.9452], ["O", 0.0068, 0.7348, 0.8634], ["Ba", 0.8305, 0.8353, 0.9354], ["O", 0.9663, 0.0526, 0.9049], ["Ca", 0.9191, 0.6782, 0.6774], ["Ba", 0.4661, 0.5187, 0.7769], ["Ba", 0.1106, 0.5359, 0.7706], ["Ba", 0.7906, 0.212, 0.7625], ["O", 0.5447, 0.3358, 0.7876], ["Ca", 0.0205, 0.961, 0.8037], ["O", 0.5354, 0.7509, 0.7539], ["O", 0.121, 0.0851, 0.722], ["O", 0.8281, 0.861, 0.5473], ["O", 0.8476, 0.1742, 0.9649], ["Ba", 0.0058, 0.7938, 0.7467], ["Ba", 0.7384, 0.6581, 0.8562], ["Ba", 0.6865, 0.4238, 0.7205], ["O", 0.2158, 0.7511, 0.7417], ["O", 0.5092, 0.4722, 0.6123], ["O", 0.2474, 0.3811, 0.8019], ["Ba", 0.1117, 0.0581, 0.581], ["Ca", 0.1182, 0.1904, 0.759], ["Ba", 0.0272, 0.4899, 0.6462], ["O", 0.8211, 0.7285, 0.7101], ["O", 0.6553, 0.8597, 0.9625], ["O", 0.4374, 0.1387, 0.8395], ["O", 0.7314, 0.5338, 0.9023], ["Ca", 0.3234, 0.2266, 0.8159], ["O", 0.1136, 0.1042, 0.8364], ["Ca", 0.2287, 0.6682, 0.7036], ["Ca", 0.9283, 0.9684, 0.6992], ["Ca", 0.4493, 0.8901, 0.7452], ["O", 0.5557, 0.9978, 0.5605], ["Ba", 0.0061, 0.2545, 0.8231], ["O", 0.2151, 0.9812, 0.6157], ["O", 0.5548, 0.0665, 0.6549], ["O", 0.9911, 0.4048, 0.8623], ["O", 0.829, 0.2775, 0.6145], ["Ca", 0.6389, 0.0494, 0.9454], ["Ca", 0.7024, 0.2061, 0.5793], ["O", 0.0593, 0.3794, 0.9209], ["Ba", 0.5636, 0.6725, 0.7093], ["O", 0.9987, 0.9131, 0.6655], ["O", 0.0548, 0.3308, 0.7398], ["O", 0.5483, 0.5639, 0.558], ["Ca", 0.9676, 0.3217, 0.702], ["Ca", 0.6335, 0.2524, 0.8169], ["Ba", 0.0689, 0.4144, 0.5814], ["O", 0.2903, 0.6489, 0.5607], ["O", 0.2171, 0.3258, 0.5617], ["O", 0.197, 0.3148, 0.9668], ["Ca", 0.0254, 0.177, 0.9423], ["Ca", 0.4156, 0.5998, 0.5896], ["Ca", 0.2644, 0.3004, 0.7055], ["O", 0.6587, 0.3127, 0.9632], ["O", 0.3855, 0.2912, 0.6711], ["O", 0.4408, 0.9902, 0.9657], ["Ba", 0.7779, 0.067, 0.6409], ["O", 0.1818, 0.4458, 0.6829], ["O", 0.9297, 0.0825, 0.7846], ["O", 0.5513, 0.0238, 0.787], ["O", 0.3478, 0.1341, 0.5607], ["O", 0.4201, 0.3726, 0.7367], ["O", 0.7368, 0.2035, 0.9122], ["O", 0.552, 0.6827, 0.8257], ["O", 0.0923, 0.8073, 0.5589], ["Ba", 0.2757, 0.5373, 0.9452], ["O", 0.8674, 0.5091, 0.7521], ["O", 0.8347, 0.4197, 0.6836], ["O", 0.5593, 0.81, 0.6084], ["O", 0.2329, 0.5141, 0.6182], ["O", 0.682, 0.3739, 0.5607], ["Ba", 0.9753, 0.5735, 0.8968], ["Ca", 0.7781, 0.5174, 0.7902], ["Ca", 0.7227, 0.9257, 0.5787], ["Ba", 0.2717, 0.0261, 0.6658], ["Ba", 0.34, 0.1545, 0.9507], ["Ca", 0.9749, 0.5503, 0.8352], ["O", 0.8613, 0.165, 0.5606], ["Ba", 0.1432, 0.0156, 0.8776], ["Ca", 0.9276, 0.2315, 0.8918], ["O", 0.7374, 0.4696, 0.8351], ["Ca", 0.6549, 0.4862, 0.9424], ["Ca", 0.6663, 0.6864, 0.6295], ["O", 0.4556, 0.8323, 0.7015], ["O", 0.8561, 0.8687, 0.6035], ["O", 0.835, 0.6122, 0.6357], ["Ba", 0.3256, 0.8843, 0.5846], ["Ba", 0.6758, 0.8655, 0.7921], ["O", 0.1907, 0.6528, 0.8155], ["Ba", 0.3274, 0.9197, 0.8113], ["Ba", 0.6328, 0.3448, 0.6466], ["O", 0.8279, 0.0999, 0.6883], ["Ca", 0.3503, 0.4453, 0.6485]]}, "structure_after_r2scan": {"lattice_angstrom": [[9.567, 5.524, 0.0], [-9.567, 5.524, 0.0], [0.0, 0.0, 53.482]], "sites_fractional": [["Ga", 0.0045, 0.5038, 0.5179], ["Ga", 0.1591, 0.8302, 0.5267], ["Ga", 0.9773, 0.9849, 0.5221], ["Ga", 0.1792, 0.3304, 0.5283], ["Ga", 0.3316, 0.6643, 0.5277], ["Ga", 0.334, 0.1557, 0.5271], ["Ga", 0.5025, 0.5095, 0.5253], ["Ga", 0.6814, 0.8337, 0.5223], ["Ga", 0.5101, 0.9992, 0.5273], ["Ga", 0.6628, 0.3382, 0.527], ["Ga", 0.8365, 0.678, 0.5192], ["Ga", 0.8359, 0.1696, 0.5267], ["N", 0.1695, 0.6714, 0.5123], ["N", 0.3363, 0.9911, 0.5141], ["N", 0.1602, 0.1546, 0.5149], ["N", 0.3322, 0.4998, 0.5132], ["N", 0.5056, 0.8286, 0.5143], ["N", 0.4954, 0.3339, 0.5141], ["N", 0.6667, 0.6639, 0.5099], ["N", 0.8302, 0.0105, 0.5099], ["N", 0.6706, 0.1749, 0.5141], ["N", 0.8344, 0.5047, 0.5134], ["N", 0.0034, 0.8366, 0.5101], ["N", 0.0077, 0.3359, 0.5144], ["Ga", 0.1701, 0.6703, 0.4758], ["Ga", 0.3343, 0.999, 0.4774], ["Ga", 0.1668, 0.1656, 0.4774], ["Ga", 0.3329, 0.5002, 0.477], ["Ga", 0.5001, 0.8328, 0.4773], ["Ga", 0.4987, 0.3333, 0.4773], ["Ga", 0.6647, 0.6657, 0.4743], ["Ga", 0.8328, 0.0017, 0.4747], ["Ga", 0.6668, 0.1672, 0.4774], ["Ga", 0.8311, 0.4989, 0.4753], ["Ga", 0.0025, 0.835, 0.4745], ["Ga", 0.0013, 0.3305, 0.4765], ["N", 0.0, 0.5, 0.4641], ["N", 0.1667, 0.8333, 0.4641], ["N", 0.0, 0.0, 0.4641], ["N", 0.1667, 0.3333, 0.4641], ["N", 0.3333, 0.6667, 0.4641], ["N", 0.3333, 0.1667, 0.4641], ["N", 0.5, 0.5, 0.4641], ["N", 0.6667, 0.8333, 0.4641], ["N", 0.5, 0.0, 0.4641], ["N", 0.6667, 0.3333, 0.4641], ["N", 0.8333, 0.6667, 0.4641], ["N", 0.8333, 0.1667, 0.4641], ["Ga", 0.0, 0.5, 0.4275], ["Ga", 0.1667, 0.8333, 0.4275], ["Ga", 0.0, 0.0, 0.4275], ["Ga", 0.1667, 0.3333, 0.4275], ["Ga", 0.3333, 0.6667, 0.4275], ["Ga", 0.3333, 0.1667, 0.4275], ["Ga", 0.5, 0.5, 0.4275], ["Ga", 0.6667, 0.8333, 0.4275], ["Ga", 0.5, 0.0, 0.4275], ["Ga", 0.6667, 0.3333, 0.4275], ["Ga", 0.8333, 0.6667, 0.4275], ["Ga", 0.8333, 0.1667, 0.4275], ["N", 0.1667, 0.6667, 0.4155], ["N", 0.3333, 1.0, 0.4155], ["N", 0.1667, 0.1667, 0.4155], ["N", 0.3333, 0.5, 0.4155], ["N", 0.5, 0.8333, 0.4155], ["N", 0.5, 0.3333, 0.4155], ["N", 0.6667, 0.6667, 0.4155], ["N", 0.8333, 1.0, 0.4155], ["N", 0.6667, 0.1667, 0.4155], ["N", 0.8333, 0.5, 0.4155], ["N", 0.0, 0.8333, 0.4155], ["N", 1.0, 0.3333, 0.4155], ["Ga", 0.1667, 0.6667, 0.3789], ["Ga", 0.3333, 1.0, 0.3789], ["Ga", 0.1667, 0.1667, 0.3789], ["Ga", 0.3333, 0.5, 0.3789], ["Ga", 0.5, 0.8333, 0.3789], ["Ga", 0.5, 0.3333, 0.3789], ["Ga", 0.6667, 0.6667, 0.3789], ["Ga", 0.8333, 1.0, 0.3789], ["Ga", 0.6667, 0.1667, 0.3789], ["Ga", 0.8333, 0.5, 0.3789], ["Ga", 0.0, 0.8333, 0.3789], ["Ga", 1.0, 0.3333, 0.3789], ["N", 0.0, 0.5, 0.367], ["N", 0.1667, 0.8333, 0.367], ["N", 0.0, 0.0, 0.367], ["N", 0.1667, 0.3333, 0.367], ["N", 0.3333, 0.6667, 0.367], ["N", 0.3333, 0.1667, 0.367], ["N", 0.5, 0.5, 0.367], ["N", 0.6667, 0.8333, 0.367], ["N", 0.5, 0.0, 0.367], ["N", 0.6667, 0.3333, 0.367], ["N", 0.8333, 0.6667, 0.367], ["N", 0.8333, 0.1667, 0.367], ["Ga", 0.0, 0.5, 0.3304], ["Ga", 0.1667, 0.8333, 0.3304], ["Ga", 0.0, 0.0, 0.3304], ["Ga", 0.1667, 0.3333, 0.3304], ["Ga", 0.3333, 0.6667, 0.3304], ["Ga", 0.3333, 0.1667, 0.3304], ["Ga", 0.5, 0.5, 0.3304], ["Ga", 0.6667, 0.8333, 0.3304], ["Ga", 0.5, 0.0, 0.3304], ["Ga", 0.6667, 0.3333, 0.3304], ["Ga", 0.8333, 0.6667, 0.3304], ["Ga", 0.8333, 0.1667, 0.3304], ["N", 0.1667, 0.6667, 0.3184], ["N", 0.3333, 1.0, 0.3184], ["N", 0.1667, 0.1667, 0.3184], ["N", 0.3333, 0.5, 0.3184], ["N", 0.5, 0.8333, 0.3184], ["N", 0.5, 0.3333, 0.3184], ["N", 0.6667, 0.6667, 0.3184], ["N", 0.8333, 1.0, 0.3184], ["N", 0.6667, 0.1667, 0.3184], ["N", 0.8333, 0.5, 0.3184], ["N", 0.0, 0.8333, 0.3184], ["N", 1.0, 0.3333, 0.3184], ["H", 0.3333, 1.0, 0.2993], ["H", 0.1667, 0.1667, 0.2993], ["H", 0.3333, 0.5, 0.2993], ["H", 0.5, 0.8333, 0.2993], ["H", 0.6667, 0.6667, 0.2993], ["H", 0.6667, 0.1667, 0.2993], ["H", 0.8333, 0.5, 0.2993], ["H", 0.0, 0.8333, 0.2993], ["H", 1.0, 0.3333, 0.2993], ["Ga", 0.0065, 0.5022, 0.9989], ["Ga", 0.1644, 0.834, 0.0057], ["Ga", 0.0018, 0.9975, 0.9972], ["Ga", 0.165, 0.3293, 0.9992], ["Ga", 0.3352, 0.669, 0.0071], ["Ga", 0.3329, 0.171, 0.0083], ["Ga", 0.5006, 0.5036, 0.9964], ["Ga", 0.6679, 0.8376, 0.9955], ["Ga", 0.4932, 0.9989, 0.9979], ["Ga", 0.6684, 0.3285, 0.9973], ["Ga", 0.8306, 0.66, 0.9967], ["Ga", 0.8359, 0.1662, 0.9989], ["N", 0.1689, 0.6708, 0.0136], ["N", 0.3309, 0.0008, 0.0135], ["N", 0.1625, 0.1633, 0.0132], ["N", 0.3333, 0.4999, 0.0117], ["N", 0.5019, 0.8372, 0.0115], ["N", 0.5038, 0.3374, 0.0114], ["N", 0.6666, 0.6692, 0.01], ["N", 0.8362, 0.9986, 0.0107], ["N", 0.6639, 0.1614, 0.0112], ["N", 0.8349, 0.4966, 0.0109], ["N", 0.9955, 0.8287, 0.0114], ["N", 0.0022, 0.3337, 0.0121], ["Ga", 0.1648, 0.6653, 0.0501], ["Ga", 0.3347, 0.9994, 0.0501], ["Ga", 0.1627, 0.1656, 0.0493], ["Ga", 0.3337, 0.4974, 0.0486], ["Ga", 0.5041, 0.8366, 0.0484], ["Ga", 0.5047, 0.3377, 0.0485], ["Ga", 0.6671, 0.6682, 0.0466], ["Ga", 0.8333, 0.9997, 0.0471], ["Ga", 0.6673, 0.1668, 0.0474], ["Ga", 0.8334, 0.4998, 0.0472], ["Ga", 0.9962, 0.8326, 0.0483], ["Ga", 0.9995, 0.3328, 0.048], ["N", 0.0, 0.5, 0.0605], ["N", 0.1667, 0.8333, 0.0605], ["N", 0.0, 0.0, 0.0605], ["N", 0.1667, 0.3333, 0.0605], ["N", 0.3333, 0.6667, 0.0605], ["N", 0.3333, 0.1667, 0.0605], ["N", 0.5, 0.5, 0.0605], ["N", 0.6667, 0.8333, 0.0605], ["N", 0.5, 0.0, 0.0605], ["N", 0.6667, 0.3333, 0.0605], ["N", 0.8333, 0.6667, 0.0605], ["N", 0.8333, 0.1667, 0.0605], ["Ga", 0.0, 0.5, 0.0971], ["Ga", 0.1667, 0.8333, 0.0971], ["Ga", 0.0, 0.0, 0.0971], ["Ga", 0.1667, 0.3333, 0.0971], ["Ga", 0.3333, 0.6667, 0.0971], ["Ga", 0.3333, 0.1667, 0.0971], ["Ga", 0.5, 0.5, 0.0971], ["Ga", 0.6667, 0.8333, 0.0971], ["Ga", 0.5, 0.0, 0.0971], ["Ga", 0.6667, 0.3333, 0.0971], ["Ga", 0.8333, 0.6667, 0.0971], ["Ga", 0.8333, 0.1667, 0.0971], ["N", 0.1667, 0.6667, 0.1091], ["N", 0.3333, 1.0, 0.1091], ["N", 0.1667, 0.1667, 0.1091], ["N", 0.3333, 0.5, 0.1091], ["N", 0.5, 0.8333, 0.1091], ["N", 0.5, 0.3333, 0.1091], ["N", 0.6667, 0.6667, 0.1091], ["N", 0.8333, 1.0, 0.1091], ["N", 0.6667, 0.1667, 0.1091], ["N", 0.8333, 0.5, 0.1091], ["N", 0.0, 0.8333, 0.1091], ["N", 1.0, 0.3333, 0.1091], ["Ga", 0.1667, 0.6667, 0.1457], ["Ga", 0.3333, 1.0, 0.1457], ["Ga", 0.1667, 0.1667, 0.1457], ["Ga", 0.3333, 0.5, 0.1457], ["Ga", 0.5, 0.8333, 0.1457], ["Ga", 0.5, 0.3333, 0.1457], ["Ga", 0.6667, 0.6667, 0.1457], ["Ga", 0.8333, 1.0, 0.1457], ["Ga", 0.6667, 0.1667, 0.1457], ["Ga", 0.8333, 0.5, 0.1457], ["Ga", 0.0, 0.8333, 0.1457], ["Ga", 1.0, 0.3333, 0.1457], ["N", 0.0, 0.5, 0.1577], ["N", 0.1667, 0.8333, 0.1577], ["N", 0.0, 0.0, 0.1577], ["N", 0.1667, 0.3333, 0.1577], ["N", 0.3333, 0.6667, 0.1577], ["N", 0.3333, 0.1667, 0.1577], ["N", 0.5, 0.5, 0.1577], ["N", 0.6667, 0.8333, 0.1577], ["N", 0.5, 0.0, 0.1577], ["N", 0.6667, 0.3333, 0.1577], ["N", 0.8333, 0.6667, 0.1577], ["N", 0.8333, 0.1667, 0.1577], ["Ga", 0.0, 0.5, 0.1942], ["Ga", 0.1667, 0.8333, 0.1942], ["Ga", 0.0, 0.0, 0.1942], ["Ga", 0.1667, 0.3333, 0.1942], ["Ga", 0.3333, 0.6667, 0.1942], ["Ga", 0.3333, 0.1667, 0.1942], ["Ga", 0.5, 0.5, 0.1942], ["Ga", 0.6667, 0.8333, 0.1942], ["Ga", 0.5, 0.0, 0.1942], ["Ga", 0.6667, 0.3333, 0.1942], ["Ga", 0.8333, 0.6667, 0.1942], ["Ga", 0.8333, 0.1667, 0.1942], ["N", 0.1667, 0.6667, 0.2062], ["N", 0.3333, 1.0, 0.2062], ["N", 0.1667, 0.1667, 0.2062], ["N", 0.3333, 0.5, 0.2062], ["N", 0.5, 0.8333, 0.2062], ["N", 0.5, 0.3333, 0.2062], ["N", 0.6667, 0.6667, 0.2062], ["N", 0.8333, 1.0, 0.2062], ["N", 0.6667, 0.1667, 0.2062], ["N", 0.8333, 0.5, 0.2062], ["N", 0.0, 0.8333, 0.2062], ["N", 1.0, 0.3333, 0.2062], ["H", 0.3333, 1.0, 0.2253], ["H", 0.1667, 0.1667, 0.2253], ["H", 0.3333, 0.5, 0.2253], ["H", 0.5, 0.8333, 0.2253], ["H", 0.6667, 0.6667, 0.2253], ["H", 0.6667, 0.1667, 0.2253], ["H", 0.8333, 0.5, 0.2253], ["H", 0.0, 0.8333, 0.2253], ["H", 1.0, 0.3333, 0.2253], ["O", 0.4854, 0.4947, 0.9629], ["O", 0.3551, 0.1722, 0.9081], ["Ca", 0.3915, 0.1842, 0.7563], ["Ba", 0.7875, 0.6306, 0.5827], ["O", 0.1281, 0.7474, 0.6688], ["O", 0.5445, 0.1478, 0.7317], ["Ca", 0.591, 0.072, 0.6958], ["Ca", 0.4475, 0.3538, 0.5765], ["Ba", 0.2832, 0.5483, 0.8388], ["Ba", 0.3976, 0.8061, 0.65], ["Ba", 0.5754, 0.2739, 0.8822], ["O", 0.8401, 0.3605, 0.801], ["Ca", 0.9969, 0.848, 0.6304], ["O", 0.5145, 0.6689, 0.6616], ["O", 0.1974, 0.0548, 0.7834], ["O", 0.0341, 0.9986, 0.964], ["O", 0.8291, 0.6486, 0.9632], ["O", 0.8411, 0.7376, 0.7941], ["O", 0.0675, 0.5328, 0.9671], ["Ca", 0.8806, 0.3712, 0.945], ["O", 0.9965, 0.7356, 0.8616], ["Ba", 0.825, 0.8292, 0.9337], ["O", 0.956, 0.0519, 0.9056], ["Ca", 0.9007, 0.691, 0.6786], ["Ba", 0.4443, 0.5204, 0.7775], ["Ba", 0.0846, 0.5333, 0.7695], ["Ba", 0.7614, 0.2062, 0.7623], ["O", 0.5136, 0.3292, 0.7882], ["Ca", 0.993, 0.9534, 0.8052], ["O", 0.5099, 0.7563, 0.7545], ["O", 0.1118, 0.0932, 0.7225], ["O", 0.826, 0.8545, 0.547], ["O", 0.8475, 0.1805, 0.9651], ["Ba", 0.9824, 0.797, 0.7491], ["Ba", 0.7251, 0.6605, 0.854], ["Ba", 0.6639, 0.4338, 0.7214], ["O", 0.1908, 0.7545, 0.7413], ["O", 0.5188, 0.493, 0.6111], ["O", 0.2153, 0.365, 0.7989], ["Ba", 0.0987, 0.0476, 0.5796], ["Ca", 0.0924, 0.1901, 0.7606], ["Ba", 0.0076, 0.5052, 0.6459], ["O", 0.8043, 0.7414, 0.7113], ["O", 0.6585, 0.8655, 0.9623], ["O", 0.408, 0.1301, 0.8404], ["O", 0.7254, 0.5482, 0.9027], ["Ca", 0.2973, 0.2197, 0.8154], ["O", 0.0902, 0.104, 0.837], ["Ca", 0.2087, 0.6848, 0.7028], ["Ca", 0.9132, 0.9817, 0.7008], ["Ca", 0.4244, 0.8954, 0.7459], ["O", 0.5518, 0.9989, 0.5604], ["Ba", 0.9781, 0.2484, 0.822], ["O", 0.2078, 0.9906, 0.6153], ["O", 0.5453, 0.0855, 0.6551], ["O", 0.9872, 0.4086, 0.8619], ["O", 0.8376, 0.2888, 0.6132], ["Ca", 0.6402, 0.0605, 0.9451], ["Ca", 0.6975, 0.2066, 0.5799], ["O", 0.0574, 0.379, 0.9211], ["Ba", 0.5439, 0.6858, 0.7102], ["O", 0.9755, 0.9267, 0.6658], ["O", 0.0226, 0.3219, 0.7398], ["O", 0.5396, 0.5636, 0.558], ["Ca", 0.9493, 0.3356, 0.7022], ["Ca", 0.6009, 0.2383, 0.8163], ["Ba", 0.0663, 0.4173, 0.5825], ["O", 0.2899, 0.6533, 0.5606], ["O", 0.213, 0.3249, 0.5619], ["O", 0.194, 0.3128, 0.9667], ["Ca", 0.0189, 0.1738, 0.9424], ["Ca", 0.415, 0.6129, 0.5907], ["Ca", 0.2445, 0.3116, 0.7073], ["O", 0.6586, 0.3119, 0.9635], ["O", 0.3713, 0.3086, 0.6722], ["O", 0.4399, 0.9896, 0.9658], ["Ba", 0.771, 0.0793, 0.642], ["O", 0.1671, 0.4635, 0.6835], ["O", 0.9003, 0.0706, 0.7852], ["O", 0.5256, 0.0213, 0.788], ["O", 0.3454, 0.1357, 0.5606], ["O", 0.4045, 0.3839, 0.737], ["O", 0.7375, 0.2173, 0.9121], ["O", 0.5254, 0.6743, 0.8273], ["O", 0.0935, 0.8073, 0.5587], ["Ba", 0.2736, 0.5341, 0.9444], ["O", 0.8434, 0.5131, 0.7532], ["O", 0.8227, 0.4405, 0.6838], ["O", 0.5588, 0.8257, 0.6087], ["O", 0.2297, 0.5359, 0.6188], ["O", 0.6765, 0.3727, 0.5609], ["Ba", 0.9656, 0.5768, 0.8949], ["Ca", 0.7486, 0.5073, 0.791], ["Ca", 0.7223, 0.9297, 0.5789], ["Ba", 0.2516, 0.0406, 0.6682], ["Ba", 0.3317, 0.1529, 0.9501], ["Ca", 0.95, 0.5408, 0.8342], ["O", 0.8567, 0.1646, 0.5605], ["Ba", 0.1377, 0.0195, 0.8766], ["Ca", 0.9248, 0.2354, 0.8916], ["O", 0.7086, 0.4494, 0.8382], ["Ca", 0.6496, 0.4824, 0.9423], ["Ca", 0.66, 0.7053, 0.6312], ["O", 0.4349, 0.8461, 0.7012], ["O", 0.8525, 0.8753, 0.6039], ["O", 0.8259, 0.6222, 0.6349], ["Ba", 0.3216, 0.8891, 0.5852], ["Ba", 0.6465, 0.8637, 0.7939], ["O", 0.1639, 0.6402, 0.8144], ["Ba", 0.296, 0.9083, 0.8118], ["Ba", 0.6104, 0.3548, 0.6483], ["O", 0.8117, 0.1124, 0.6891], ["Ca", 0.3297, 0.4632, 0.6515]]}, "definitions": "The barrier for holes is the channel's valence edge less the insulator's, and that for electrons is the insulator's conduction edge less the channel's. By our own rule, the glass's valence edge passes over one filled level for every 20 anions, which in oxides usually puts it 0.2 to 0.7 eV under the highest, and with nitrogen can put it further. Its conduction edge passes over up to as many empty levels that are spread over fewer than ten atoms.", "run_times": ["r²SCAN and HSE06 on the channel's crystal (4 atoms): 11 s on 16 vCPUs (Intel Xeon).", "melt, quench and vibrations of the glass with PET-MAD, 6 runs (100 atoms): 891 to 988 s each on 4 vCPUs (Intel Xeon).", "r²SCAN relaxation of the glass in the DFT code, 6 runs (100 atoms): 299 to 728 s each on 16 vCPUs (AMD EPYC, Intel Xeon).", "levels of the glass in the DFT code, once with HSE06 and twice with dielectric-dependent PBE0, 6 runs (100 atoms): 329 to 608 s each on 16 vCPUs (AMD EPYC, Intel Xeon).", "melt and quench of the insulator on the channel with PET-MAD, 10 runs (281 atoms): 590 to 2,289 s each on 16 vCPUs (AMD EPYC, Intel Xeon).", "r²SCAN relaxation of the stack in the DFT code, 10 runs (371 atoms): 544 to 1,800 s each on 16 vCPUs (AMD EPYC, Intel Xeon)."]}